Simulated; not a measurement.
{"formula": "NiS2", "space_group": "Pa-3", "property": "magnetic ordering temperature, exchange couplings and magnons", "method": {"name": "r²SCAN linear response, with a classical Monte Carlo", "program": "The DFT code and UppASD 6.0.2"}, "notes": ["These values belong to the calculated collinear order, which may well not be the real one, and another order would have others.", "The spins are turned slightly, with all the electrons free to relax, and the energy is mapped on E = −Σ J e·e over pairs of unit vectors, so a positive J favours parallel spins.", "The model leaves out anisotropy, which can hold a collinear order against a small gain.", "The Curie–Weiss temperature is much rougher than an ordering temperature, and can have the wrong sign where couplings compete.", "A coupling's neighbours are the number of such pairs that an atom of its first site has, on average.", "With the same couplings, quantum spins S would have mean-field and Curie–Weiss temperatures (S + 1)/S times as large as these classical ones.", "The remaining notes are on the crystal's structure and ground state.", "r²SCAN's large moments can open a gap in a chalcogenide or pnictide of Fe, Co or Ni that is really a metal, as FeSe is, though a real gap may also be over twice as wide.", "r²SCAN can choose the wrong magnetic order, or give one to a crystal that really has none."], "caution": "Some of these results are doubtful; see the notes after them.", "structure": {"cell": {"a": 5.695}, "sites": [["Ni", "4a", 0, 0, 0], ["S", "8c", 0.3953, 0.3953, 0.3953]], "relaxed_in": "r²SCAN", "starting_structure": "a measured one from the Crystallography Open Database"}, "values": {"neel_temperature_K": null, "mean_field_temperature_K": null, "curie_weiss_temperature_K": -347, "model_keeps_the_order": false, "magnon_bandwidth_meV": null, "mean_spins_with_what_they_induce_μB": {"Ni": 1.74}, "chief_couplings": [{"pair": "Ni–Ni", "distance_Å": 4.03, "neighbours": 3, "spins": "parallel", "J_meV": -7.77}, {"pair": "Ni–Ni", "distance_Å": 4.03, "neighbours": 9, "spins": "67% opposed", "J_meV": -5.44}, {"pair": "Ni–Ni", "distance_Å": 5.69, "neighbours": 6, "spins": "opposed", "J_meV": {"from": -3.21, "to": -2.25}}, {"pair": "Ni–Ni", "distance_Å": 6.97, "neighbours": 24, "spins": "half opposed", "J_meV": {"from": -0.75, "to": 0.25}}]}, "measured": ["The measured magnetic order is antiferromagnetic, noncollinear, with weak ferromagnetism below 30 K (quoted by Yasui et al., arXiv:2407.19636, 2024).", "The measured Néel temperature is about 39 K, by neutron diffraction, on a powder (Iraola et al., arXiv:2504.02063, 2025).", "A real order can be non-collinear, or repeat over a longer distance than any of the few arrangements that are calculated.", "Measured: Curie-Weiss temperature -1500 K (vaesite, fit to data up to about 1000 K, magnetic susceptibility).", "Measured: Curie-Weiss temperature -1500 K (pyrite)."], "ground_state": {"method": "r²SCAN", "program": "dft", "energy_above_hull_meV_per_atom": 0, "magnetic_order": "antiferromagnetic"}, "notes_on_the_results": {"notes": ["In this calculation it is an insulator. The moment on S (0.19 μB) counts as induced, and not as a spin. Induced moments are by Hirshfeld's partitioning.", "All of one atom's couplings add up to: Ni +17.9 meV. In such a sum each counts as positive where it favours this order. The model fades them out between 7 and 14 Å, and each sum is of the faded ones, though the chief couplings are given whole. Couplings that aren't listed change these sums markedly. Pairs that the crystal's symmetry relates have different couplings in this order, which no Heisenberg model on a rigid lattice would give. The couplings are therefore averaged, and then add up to: Ni +20.3 meV. In the model, parallel spins lie 55 meV per spin above this order, with the structure held.", "In the model this order is stable against every small turn, so no spiral, canting or other order lies lower. That is for the averaged couplings. With those that were calculated, a small turn lowers this order's energy markedly, so a canted state or another order may lie lower.", "In a classical Monte Carlo (UppASD) it orders at 29 K, against 78 K in mean field. Couplings that oppose this order cancel 67% of those that favour it. The Monte Carlo's figure is sensitive to errors in that share.", "Magnons, by UppASD's linear spin-wave theory without anisotropy: their band is 48 meV wide, and the lowest branch's long waves travel at up to 3.6 km/s. Another branch, with little or no gap, reaches 24 km/s, by the same theory in our own scripts. The second is taken as the magnons' speed.", "Since the couplings that were calculated leave this order far from stable, neither its ordering temperatures nor its magnons count as values.", "The response is on a k-mesh of 64 points, with a smearing of 0.05 eV.", "For Cr, Mn, Fe and Ni, r²SCAN's couplings are usually too strong (judging by Alaei et al., arXiv:2504.15764). Classical spins order too low, which partly hides that in the temperature.", "The remaining notes are on the crystal's structure and ground state.", "Learned potentials relaxed some other structures of this formula and put them higher, and DFT didn't calculate them, so one may still be lower."]}, "run_times": {"this_property": ["r²SCAN single point (24 atoms, 50 k-points, spin-polarised, light settings): 9 s on 16 vCPUs (AMD EPYC).", "r²SCAN single point with exchange couplings (24 atoms, 4×4×4 k-mesh, spin-polarised): 12 min on 16 vCPUs (Intel Xeon).", "UppASD, classical Heisenberg Monte Carlo temperature scan with the model's ground state and spin waves (8 spins and 992 couplings per cell, supercells of some thousands of spins): 2.0 min on 2 vCPUs (AMD EPYC).", "Together these used 3.2 vCPU-hours."]}}